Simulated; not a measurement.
{"formula": "MnSnO3", "space_group": "R3c", "property": "refractive index and optical absorption", "method": {"name": "r²SCAN+U by independent particles, moved to HSE06's gap, without excitons, local fields, phonons or spin–orbit coupling", "program": "dft", "known_error": "We have no test on magnets, and in our tests on 54 other crystals with direct gaps over 1.2 eV, it missed the refractive index measured below the gap by 3% on average."}, "notes": ["In a magnet one shift for all transitions is crude, and those within an ion's own shell, which colour many such crystals, are missing.", "The onsets share the error of HSE06's gap. In our tests on eight chalcogenides of divalent manganese, HSE06 missed the measured gap by 0.3 eV on average, and was about 1 eV too narrow in the one oxide.", "The remaining notes are on the crystal's structure and ground state.", "In our tests on oxides of divalent Mn or Ni, the gap in r²SCAN with a U was mostly too narrow, by up to 1.8 eV.", "r²SCAN+U can choose the wrong magnetic order, or give one to a crystal that really has none."], "caution": "The crystal's structure or ground state is in some doubt; see the notes after the results.", "structure": {"cell": {"a": 5.393, "c": 14.072}, "sites": [["Mn", "6a", 0, 0, 0], ["Sn", "6a", 0, 0, 0.2186], ["O", "18b", 0.0497, 0.3544, 0.2885]], "relaxed_in": "r²SCAN+U (U = 1.7 eV on Mn)", "starting_structure": "a calculated one from the Materials Cloud three-dimensional crystals database, as copied in the data set Massive Atomic Diversity"}, "values": {"refractive_index_at_long_wavelengths": 2.01, "electronic_permittivity": 4.04, "refractive_index_at_589_nm": 2.11, "refractive_index_at_589_nm_by_polarisation": {"across c": 2.14, "along c": 2.03}, "birefringence_at_long_wavelengths": 0.054, "birefringence_at_589_nm": 0.109, "abbe_number": null, "onset_of_direct_absorption_at_1_per_μm_eV": 2.24, "onset_above_band_gap_eV": 0.19, "onset_of_direct_absorption_at_10_per_μm_eV": 4.6, "direct_absorption_at_589_nm_per_μm": 0, "efficiency_of_an_ideal_solar_cell_0.5_μm_thick_by_direct_absorption_percent": 14.2}, "ground_state": {"method": "r²SCAN+U", "program": "dft", "energy_above_hull_meV_per_atom": 14, "magnetic_order": "antiferromagnetic"}, "notes_on_the_results": {"notes": ["Every transition is moved up by 0.86 eV, which makes the least direct gap 2.16 eV, as in HSE06. The band gap in HSE06 is 2.05 eV, and without phonons nothing is absorbed between the two.", "The transition across r²SCAN+U's least direct gap, at Γ, is weak: its Kane energy 2|p|²/m is 0.73 eV, as a mean over polarisations (1.1 across c and 0.00 along c). That is summed over the 2 transitions within about 0.03 eV of the lowest. The first transition at that point whose mean Kane energy is 1 eV or more lies 1.29 eV higher.", "Some polarisation reaches 1 per μm at 2.20 eV, and at 3.06 eV all of them do, a spread of 0.87 eV. By axis, it is first reached at 2.20 eV across c and 3.06 eV along c.", "Up to 9 eV, the mean ε₂, smoothed, has peaks of 2.5 at 6.3 eV, 2.8 at 7.1 eV and 4.2 at 8.2 eV.", "The mean index rises by 0.0362 from 656 to 486 nm, for an Abbe number of 30.6, which doesn't count, since the crystal absorbs at or near those wavelengths.", "Sunlight (AM1.5G) offers 13.5 mA/cm² above the band gap of 2.05 eV, of which a film 500 nm thick on a mirror, with no reflection at its front, absorbs 8.9 by direct transitions. With only the radiative loss of a perfect absorber with that gap, a film's efficiency would be 14.2%.", "The remaining notes are on the crystal's structure and ground state.", "Another structure of this formula, a measured one (COD 1004021) in space group R-3, lies 12 meV per atom below the crystal."]}, "run_times": {"this_property": ["HSE06 single point with band energies (10 atoms, 4×4×4 k-mesh, bands at 1 k-point, spin-polarised): 40 s on 16 vCPUs (AMD EPYC).", "r²SCAN+U single point with independent-particle optics, 2 runs (10 atoms, 7×7×7 k-mesh, spin-polarised): 61 s (1 k-point for the optics, 24 empty bands) and 19 min (38 empty bands) on 4 vCPUs (AMD EPYC).", "Together these used 90 vCPU-minutes."]}}